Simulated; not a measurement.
{"formula": "Fe4Pd5Pt4", "space_group": "I4/m", "property": "magnetocrystalline anisotropy and orbital moments", "method": {"name": "r²SCAN with spin–orbit coupling, in the projected form, by second variation, summed by tetrahedra, without the spins' canting", "program": "dft", "known_error": "On 20 ferromagnetic metals in our tests, given their measured structures and orders, it had the measured easy direction for 16 and the anisotropy constant within a factor of two for 10, but another order can reverse its sign. r²SCAN has no unique form for spins that can tilt. On 60 random magnets with small cells, in the DFT code but with smearing, older PAW data and coarser k-meshes, the spin–orbit part in its multicollinear form, which we trust less, differed from the projected form's by a median of 21%, and had the other sign for 6."}, "notes": ["The anisotropy field is 2K/M, the magnetic hardness is √(K/μ₀M²), and the bound on the energy product is for a coercivity as large as that field.", "With so heavy an element, second variation can be a third off a self-consistent result.", "The anisotropy is for 0 K, and includes the dipolar energy. We haven't tested the orbital moments against measurements.", "An element's sites are numbered as they come in the structure.", "The remaining notes are on the crystal's structure and ground state.", "r²SCAN puts the magnetic metals Cr, Fe and Co too low in energy beside many of their compounds, so one that has been made can seem unstable, most of all where that element is among its competing phases.", "r²SCAN can give a metal moments that are too large, or that the real one lacks, and can choose the wrong order."], "values": {"anisotropy_constant_MJ_per_m3": 1.21, "anisotropy_energy_meV_per_magnetic_atom": 0.35, "easy_axis": "c", "direction_is_clear_of_the_k_point_error": true, "anisotropy_field_T": 2.9, "magnetic_hardness_parameter": 1.17, "bound_on_the_energy_product_kJ_per_m3": 223, "spin_magnetisation_T": 1.06, "orbital_moments_μB": {"spins along c": {"Fe": 0.067, "Pd1": 0.031, "Pd2": 0.023, "Pt": 0.103}, "spins along a": {"Fe": 0.072, "Pd1": 0.038, "Pd2": 0.025, "Pt": 0.107}}}, "structure": {"cell": {"a": 9.707, "c": 3.974}, "sites": [["Fe", "8h", 0.1391, 0.2341, 0], ["Pd", "2a", 0, 0, 0], ["Pd", "8h", 0.3108, 0.4418, 0], ["Pt", "8h", 0.0912, 0.6209, 0]], "relaxed_in": "r²SCAN", "starting_structure": "a calculated one from the Alexandria database"}, "ground_state": {"method": "r²SCAN", "program": "dft", "energy_above_hull_meV_per_atom": 14, "magnetic_order": "ferromagnetic"}, "notes_on_the_results": {"notes": ["Spin–orbit coupling is added to the collinear state by second variation. In r²SCAN the spin moments within atomic spheres are Fe 3.49, Pd1 0.40, Pd2 0.35, Pt 0.42 μB. The magnetic atoms are taken to be those of Fe.", "The easy axis is c. Spins at right angles to it, along a, cost 0.353 meV per magnetic atom more, so K = 1.21 MJ/m³, to within about 0.21 from the k-points and how they are summed.", "In meV per magnetic atom, the energy along a less that along c is made of +0.220 from spin–orbit coupling in second variation with smearing, +0.123 from removing the smearing and +0.011 from the dipolar fields between the atoms (without a sample's shape). Half the change in each element's spin–orbit energy is Fe −0.003, Pd +0.108, Pt +0.214. That splits what two elements cause together equally between them, and would add up to the first part if second order were exact. Here the shares add up to +0.319, which is far from it, so they are at best a rough guide to which element causes the anisotropy.", "Orbital moments are means over a site's atoms, projected on orthogonalised (Löwdin) atomic orbitals, in second variation, and positive where parallel to the atom's spin.", "The dipolar part is summed over the spin density of the run without spin–orbit coupling. It leaves out each atom's field on itself, taking an atom to be all the points that lie nearest to it.", "In its projected form, r²SCAN sees the spin density only along the direction that is being tested, so a tilt of the spins away from that direction has no exchange field. Symmetry lets the spins cant when they lie along some of these directions. The projected form leaves out the energy of that canting, which can exceed the whole anisotropy, and reverse its sign.", "The finest k-mesh has 5,184 points. The directions' energies are summed on it by tetrahedra, which have no smearing but converge more slowly with the k-mesh. The density, the spin and orbital moments and the elements' shares have a Gaussian smearing of 0.1 eV. The PAW data and the cutoff, of 627 eV, are the defaults of the DFT code."]}, "run_times": {"this_property": ["r²SCAN single point (13 atoms, 192 k-points, spin-polarised): 21 s on 8 vCPUs (Intel Xeon).", "NumPy and SciPy, dipolar sum over the spin density: 5 s on 8 vCPUs (Intel Xeon).", "r²SCAN single point with force-theorem magnetic anisotropy, continued from the converged state, 2 runs (13 atoms, 192 k-points, spin-polarised): 4.0 min (1,536-point k-mesh for the non-self-consistent bands) and 14 min (5,184-point k-mesh for the non-self-consistent bands) on 8 vCPUs (Intel Xeon).", "Together these used 2.4 vCPU-hours."]}}